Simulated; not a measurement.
{"formula": "La3AgO6", "space_group": "P2/m", "property": "point defect", "of": {"defect": "Ag on La's site", "site": ["La", "2n", 0.3854, 0.5, 0.2258]}, "method": {"name": "r²SCAN supercell at one k-point, searched from several starting structures in PBEsol, relaxed in VASP, given its energies by single points in our DFT code, corrected for its size, and set against HSE06's band edges", "program": "VASP 6.6.1 for the supercells' structures, with our DFT code for their energies, our DFT code for the band edges and the permittivity, and pydefect 0.10.1 for the correction", "known_error": "This sort of defect wasn't checked systematically, but donors' levels deeper than 0.1 eV were 0.4 eV from measured ones on average, and anion vacancies' 0.6 eV; formation energies were 0.5 eV off for Schottky and Frenkel pairs, nearly all in halides, and a like calculation of neutral oxygen vacancies was 0.8 eV off. All those tests but the oxygen vacancies' had VASP's energies for the supercells, and not our DFT code's. The cells weren't relaxed again in our DFT code, which would usually change the energies only slightly."}, "notes": ["Where Ag has a partly filled d or f shell, its levels are less sure, since r²SCAN misplaces such a shell.", "The remaining notes are on the crystal's structure and ground state.", "In our tests on oxides and fluorides of Cu or Ag that is beyond divalent, the gap in r²SCAN was typically 45 to 65% narrower than HSE06's, which may itself be too wide."], "caution": "Some of these results are doubtful; see the notes after them.", "structure": {"cell": {"a": 3.979, "b": 5.754, "c": 6.978, "beta": 104.16}, "sites": [["Ag", "1a", 0, 0, 0], ["La", "1c", 0, 0, 0.5], ["La", "2n", 0.3854, 0.5, 0.2258], ["O", "2l", 0.5, 0.2538, 0.5], ["O", "4o", 0.1375, 0.2487, 0.8332]], "relaxed_in": "r²SCAN", "starting_structure": "a calculated one, made by putting other elements into a structure from the Materials Project or the Crystallography Open Database and relaxing it with the learned potential PET-OMat"}, "values": {"host_band_gap_eV": 2.47, "stable_charges": [0, -1], "further_charges_may_be_stable": true, "transition_levels": [{"charges": "0/-1", "above_valence_band_eV": 2.09, "below_conduction_band_eV": 0.38}], "formation_energy_with_fermi_level_at_valence_band_top_eV": {"0": 1.08, "-1": 3.17, "-2": 5.69}, "formation_energy_with_fermi_level_in_mid_gap_eV": 1.08, "growth_for_these_energies": {"chemical_potentials_from_elements_at_0_K_eV": {"Ag": -0.17, "La": -8.38}, "in_equilibrium_with": ["solid La₂AgO₄ (structure by analogy)", "solid La₂O₃ from the Materials Project"]}, "unpaired_electrons": {"0": 0, "-1": 1}}, "ground_state": {"method": "r²SCAN", "program": "our DFT code", "energy_above_hull_meV_per_atom": 0, "magnetic_order": "none"}, "notes_on_the_results": {"notes": ["Charges from +4 to −2 were calculated, in a supercell of 60 atoms whose images lie 10.5 Å apart. There, at one mean-value k-point, away from Γ, VASP relaxed 26 defect structures with PBEsol, and then, with r²SCAN, the best at each charge that the defect held. A relaxation stops, often at its first step in the second functional, once it is predicted to gain under 4 meV more in the first or 8 meV in the second, and that gain is counted. One that runs out of steps may have up to 50 meV left. The size correction (after Kumagai and Oba) uses a static permittivity of 15 to 22 by axis. Of two sites it is on the one that is lowest at a charge of 0, by 1.55 eV in PBEsol. Its other charges were started only there, and on another site its levels may differ.", "Aligned by the mean electrostatic potential, HSE06's valence-band top lies 0.76 eV below r²SCAN's, and its conduction-band bottom 0.32 eV above r²SCAN's, whose gap is 1.39 eV with the supercell's settings. Unless it is said below, a deep level stays put while those edges move, so its depth changes by that edge's shift.", "The formation energies and levels are from single points in our DFT code with r²SCAN, at the same k-point, on the structures that VASP relaxed: the perfect cell's and the defect's at charges of +4, +3, +2, +1, 0, −1 and −2, and also as the trapped hole distorts it. The elements' energies are our DFT code's too, as the chemical potentials are. The structures, the spins, the orbitals that decide which states count and the relaxation that follows a capture are VASP's. So are r²SCAN's own gap and band edges above, and the energy by which the perfect crystal traps a carrier, which therefore compares only roughly with the energies here.", "At a charge of 0, it has 4 O at 1.98 to 2.03 Å, where La had 6 O at 2.33 to 2.50 Å (of which 2 O are now 3.36 Å away), and lies 0.9 Å off the site. At a charge of −1, with one unpaired electron and 37% of the atoms' spin on one Ag, it has 4 O at 2.13 Å, where La had 6 O at 2.33 to 2.50 Å (of which 2 O are now 3.27 Å away), and lies 0.9 Å off the site. At a charge of +2, with two unpaired electrons and 70% of the atoms' spin on one Ag and three O, it has 6 O at 2.12 to 2.64 Å, where La had 6 O at 2.33 to 2.50 Å (of which 1 O is now 2.90 Å away), and lies 0.5 Å off the site, and one O atom has moved 1.7 Å off its site, and two O have formed a bond of 1.43 Å. At a charge of +1 the defect has the localised hole. 55% of its orbital is on one O, with 16% on one Ag and 9% on another O nearby. The first O's bond to Ag, of 1.97 Å, shortens by 0.04 Å, and its 3 bonds to La, of 2.43 to 2.85 Å, lengthen by between 0.06 and 0.19 Å.", "At a charge of −2 it or the atoms near it can rearrange, but the best such structure that was found misses being stable by 0.05 eV where it comes nearest: it has 4 O at 2.17 Å, where La had 6 O at 2.33 to 2.50 Å (of which 2 O are now 3.35 Å away), and lies 0.8 Å off the site.", "By these energies the crystal can't form from O₂ at 1000 K and 1 bar (−1.10 eV for O), so the growth that needs the least of that gas is taken, whether or not it is the best.", "The following capture's numbers are only for information, and aren't settled, since the energy of one of its two charges isn't. At a charge of +1 the defect can capture an electron from the conduction-band bottom, which frees 2.06 eV. The atoms then move, by 3.0 amu^½ Å in mass-weighted distance, and give 0.61 eV to phonons, so the emission peaks at 1.45 eV. Of that relaxation, 0.24 eV is the correction for the cell's size, mostly for the ions' polarisation beyond it. The motion and its forces are only those within the cell. By the forces that set off that motion, the phonons' mean energy is 46 meV, and so the Huang–Rhys factor is 13. That makes the band 0.40 eV wide at half its height in the cold, and 0.47 eV at 300 K. The two states' parabolas cross 0.85 eV up, which is the classical barrier to capture without light. Any error in HSE06's gap passes into these energies.", "These further numbers aren't settled. States at a charge of +4 and +3 aren't counted, since this method can't put a further, loosely held hole on the same footing as the trapped first one. If they are counted, then by r²SCAN's own states, at +4, +3, +2, +1, 0, −1 and −2, without the trapped one, (+4/+3) lies 0.11 eV above the valence-band top, and (+3/0) lies 0.51 eV above the valence-band top.", "A hole traps itself beside it by 0.41 eV, and in the perfect crystal by 0.34 eV, both by VASP, so the defect hardly binds it, and the energy and levels at a charge of +1 aren't counted. Whether a charge more positive than 0 is stable isn't known, since that turns on an energy that this method can't give.", "These numbers aren't settled, and are only for information. With the Fermi level at the valence-band top, the formation energy came out at 0.29 eV at a charge of +2 and 0.68 eV at +1. A localised carrier's energy is from an orbital of the distorted cell without it, and moves with its band edge from r²SCAN to HSE06. Counted from the valence-band top, the runs put the level (+2/+1) at 0.39 eV and the level (+1/0) at 0.41 eV.", "By this method, the last electron at a charge of −1 is bound hardly more deeply, if at all, than one that traps itself in the perfect crystal, which gains 0.42 eV with its self-interaction avoided. So it may belong or pass to the host, and that charge may not be stable. Each charge's spin was chosen at a k-point that splits degenerate levels, and in PBEsol unless another came close there, so a higher one may be the true one. An electron that might trap itself beside it wasn't sought. Only the nearest neighbours are listed, so longer bonds may be left out. HSE06 often makes so wide a gap too narrow, by a few tenths of an eV or, in the widest, by over 2 eV, so levels may lie further from one edge or both than is given, and one just inside the true gap may be missed. The edges' error also passes into the formation energies of charged states, and of those with a shallow or localised carrier.", "The remaining notes are on the crystal's structure and ground state.", "The crystal's relaxation began in space group P-1 with 10 atoms in the primitive cell, and ended within 0.03 Å of the higher symmetry of space group P2/m."]}, "run_times": {"this_property": ["Our DFT code, r²SCAN single point (10 atoms, 60 k-points): 18 s on 4 vCPUs (Intel Xeon).", "Our DFT code, r²SCAN single point (10 atoms, 256 k-points): 6 s on 16 vCPUs (AMD EPYC).", "Our DFT code, HSE06 single point with band energies (10 atoms, 108 k-points, bands at 4 k-points): 3.4 min on 16 vCPUs (Intel Xeon).", "Our DFT code, r²SCAN single point with band energies (10 atoms, 128 k-points, bands at 4 k-points): 22 s on 4 vCPUs (Intel Xeon).", "Our DFT code, r²SCAN DFPT Γ-point phonons, permittivity and Born charges with their ground state (10 atoms, 90 k-points, further k-points of its own for the field's response): 38 s on 16 vCPUs (AMD EPYC).", "pydefect, finite-size charge corrections, 35 runs: 2 to 5 s each on 4 vCPUs, summing to 1.8 min.", "Our DFT code, r²SCAN single point, 9 runs (60 atoms, 1 k-point): from 18 s to 63 s (spin-polarised, charged cell) on 4 vCPUs (Intel Xeon), summing to 6.2 min.", "Our DFT code, r²SCAN single point with band energies (10 atoms, 128 k-points, bands at 16 k-points): 22 s on 4 vCPUs (Intel Xeon).", "Its runs, timed or not, include those on the perfect crystal, and any on an element, but not those behind its hull of competing phases."]}}